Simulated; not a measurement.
{"formula": "La8Co2Rh3", "space_group": "C2/m", "property": "plasma frequency and Fermi velocity", "method": {"name": "r²SCAN", "program": "The DFT code and BoltzTraP2 26.3.1", "known_error": "In our tests on 28 metals, its plasma frequencies missed the measured ones by 13% in the median and were mostly too high, most of all in the magnets Fe and FeSn, at 1.7 and 2.6 times the measured."}, "notes": ["BoltzTraP2 interpolated the bands from 1166 irreducible k-points. The sums over the Fermi surface are at 300 K, without spin–orbit coupling. The plasma frequency is Drude's, unscreened. All electrons are taken to have one mean free path λ, which isn't calculated. Correlations that make electrons heavier are left out.", "The remaining notes are on the crystal's structure and ground state.", "r²SCAN puts the magnetic metals Cr, Fe and Co too low in energy beside many of their compounds, so one that has been made can seem unstable, most of all where that element is among its competing phases."], "values": {"plasma_frequency_eV": 2.4, "rms_fermi_velocity_1e5_m_per_s": 3.57, "resistivity_times_mean_free_path_1e-16_ohm_m2": 32.3, "lowest_plasma_frequency_eV": 2.01, "highest_plasma_frequency_eV": 2.65, "resistivity_times_mean_free_path_along_best_axis_1e-16_ohm_m2": 26.2, "resistivity_times_mean_free_path_along_worst_axis_1e-16_ohm_m2": 47.1}, "structure": {"cell": {"a": 12.901, "b": 8.327, "c": 7.077, "beta": 90.93}, "sites": [["La", "4i", 0.1137, 0, 0.3365], ["La", "4i", 0.386, 0, 0.6875], ["La", "8j", 0.1362, 0.2533, 0.8407], ["Co", "4i", 0.2287, 0, 0.987], ["Rh", "2a", 0, 0, 0], ["Rh", "4h", 0, 0.2628, 0.5]], "relaxed_in": "r²SCAN", "starting_structure": "a calculated one from the Alexandria database"}, "ground_state": {"method": "r²SCAN", "program": "dft", "energy_above_hull_meV_per_atom": 87, "magnetic_order": "none"}, "notes_on_the_results": {"notes": ["The plasma frequency is 2.65 eV along b, 2.50 normal to the ab plane and 2.01 along a, with a root mean square of 2.40. On their own k-mesh, these sums have 0.50 states per eV and atom at the Fermi level.", "The resistivity times λ is 26.2 × 10⁻¹⁶ Ω m² along b, 29.8 at 5° from the normal to the ab plane and 47.1 at 5° from a, with a harmonic mean of 32.3."]}, "run_times": {"this_property": ["r²SCAN single point with band energies, 8 runs (13 atoms, 120 k-points): from 27 s (bands at 60 k-points) to 2.1 min (bands at 320 k-points) on 16 vCPUs (Intel Xeon), summing to 10 min.", "BoltzTraP2, band interpolation and Boltzmann transport, 4 runs (13 atoms, 8 bands): from 2 s (164 irreducible k-points) to 6 s (1,166 irreducible k-points) on 4 vCPUs (AMD EPYC), summing to 14 s.", "Together these used 2.8 vCPU-hours."]}}